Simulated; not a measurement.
{"property": "adsorption energy", "adsorbate": "CH4", "adsorbate_name": "methane", "adsorbate_formula": "CH4", "surface": "Ir(111), with a quarter layer of O in fcc hollows (2×2)", "series": ["Adsorption of the hydrides of C, N, O and F on Ir(111), with a quarter layer of O in fcc hollows (2×2), changing the element", "Adsorption of the fluoromethanes on Ir(111), with a quarter layer of O in fcc hollows (2×2), changing the number of F", "Adsorption of CHx on Ir(111), with a quarter layer of O in fcc hollows (2×2), changing the number of H", "Adsorption of compounds of C on Ir(111), with a quarter layer of O in fcc hollows (2×2), changing the ligands", "Adsorption of the compounds MH4 on Ir(111), with a quarter layer of O in fcc hollows (2×2), changing the central atom M", "Adsorption of CH4 on metals with adsorbed O, changing the metal, with its usual cover of O"], "definition": "The energy of the slab with one adsorbate, less those of the relaxed clean slab and the free adsorbate, so that a negative one means binding. It has no zero-point, thermal or spin–orbit term.", "method": "Plane-wave PAW DFT, with a dipole correction and Gaussian smearing of 0.2 eV, extrapolated to none. r²SCAN+rVV10 relaxed the slabs at a cutoff of 570 eV with a shifted 2×2 mesh, and their energies are single points with a shifted 3×3 mesh. rev-vdW-DF2 and vdW-DF2 each relaxed the lowest structure and its references again, with no search of its own (so a looser form may be lower in it) and with the slab scaled to its own lattice, at 510 eV (570 for vdW-DF2). The free adsorbate is in a box, at Γ with 0.01 eV of smearing. The DFT code's cutoffs are the middle of a smooth edge, and its single points have its search for lower electronic states. The slab's runs have no spin.", "slab": "The slab was cut from the bulk crystal, with 4 atomic layers. The lowest 2 are held at the bulk's places. Its cell has 64 Ir and 4 O, and one adsorbate on one side, which is 0.98 per nm².", "search": "The learned potential PET-MAD with D3 and another learned potential proposed poses from 208 starts and 48 further moves. DFT took a few steps in 10 trials, and went on to relax 4. The search was for the whole molecule, and didn't look for its reactions, whose products may lie much lower. Starts were put in contact, so a barrier may lie between the gas and a structure here.", "known_errors": "This sort of face wasn't checked against measurements. On others r²SCAN+rVV10 mostly bound small adsorbates too strongly, with mean errors of 23% for atoms, radicals and CO on bare metals, 31% for other molecules there and 41% on bare conducting compounds. Against the RPA on its own structures, on Cu, Ru, Mo and TiN, r²SCAN+rVV10 bound molecules more strongly by 0.42 eV on average (44%, in 38 cases), and atoms and radicals by 0.45 eV (12%, in 17). rev-vdW-DF2 did so by 21% and 13%. In 70 random cases, two searches that were at least as thorough as this one differed by over 0.05 eV in five (by up to 1.2 eV, or about 50%), and in a sixth only one of them found a minimum with the molecule whole. So a lower structure is missed in a few per cent or more. In 25 cases, 1.3 to 2 times the area moved the energy by 0.02 eV on average (1%), and 0.19 at most. On ten metallic faces two more held layers moved CO's and O's energies by 0.06 eV on average (2%), and by 0.13 at most. ", "adsorption_energy_eV": {"r²SCAN+rVV10": -0.28, "rev-vdW-DF2": -0.21, "vdW-DF2": -0.18}, "agreement": "The 3 functionals agree on the sign. They span 0.10 eV, or 36% of r²SCAN+rVV10's value.", "in_r²SCAN+rVV10": {"geometry": {"about": "A bond here is a distance within 0.4 Å of the sum of two covalent radii, or 0.3 Å with H, and a partial one within about 0.7 Å.", "binding": "Its H is near enough to the surface's Ir for a long or partial bond.", "bonds_to_the_surface": {"adsorbate H (which had bonds to 1 C) to surface Ir": {"ang": [2.2], "bond_index_ICOBI": [0.04]}}, "height_of_its_lowest_C_over_the_outermost_O_ang": 1.85, "its_most_changed_bonds_free_and_adsorbed_ang": {"C–H": [[1.088, 1.111], [1.087, 1.089], [1.088, 1.087], [1.087, 1.087]]}, "largest_move_in_the_slab_but_for_H_ang": {"Ir": 0.02}, "shortest_distance_to_its_periodic_images_ang": 9.05}, "parts_of_the_energy_eV": {"straining_the_slab": 0.01, "straining_the_adsorbate": 0.02, "joining_the_two_in_those_shapes": -0.31}, "rVV10's_term_within_the_whole_eV": -0.18, "bader_charges_e": {"net_on_the_adsorbate's_atoms": 0.04, "at_its_closest_bonds_before_and_after": {"adsorbate H (which had bonds to 1 C)": [0.0, -0.04], "surface Ir": [-0.06, -0.03]}}, "dipole_of_the_free_adsorbate_debye": 0.0, "work_function_clean_and_covered_eV": [5.76, 5.46], "d_band_centre_of_the_clean_site_from_the_fermi_level_eV": {"Ir": -2.27}, "vibrations": {"about": "Harmonic and unscaled. The slab is fixed. Modes against the surface are rough, and those under 100 cm⁻¹ aren't listed.", "free_per_cm": [3151, 3149, 3149, 3031, 1561, 1561, 1326, 1325, 1325], "adsorbed_per_cm": [3170, 3153, 3058, 2793, 1523, 1493, 1310, 1284, 1266, 215, 112, 107], "change_of_zero_point_energy_on_adsorption_eV": 0.01}, "structure": {"about": "In Å, from the slab's nearest atom, with z along the outward normal.", "cell_ang": [[10.844, 0.0, 0.0], [-5.422, 9.391, 0.0], [0.0, 0.0, 25.0]], "adsorbate": ["C 0.25 -0.14 3.09", "H 1.22 0.36 3.09", "H 0.37 -1.22 3.13", "H -0.30 0.14 2.17", "H -0.36 0.21 3.92"], "nearest_atoms_of_the_slab": ["Ir 0.00 0.00 0.00", "O 2.71 1.56 1.25", "O 0.00 -3.13 1.25", "O -2.71 1.56 1.25", "Ir -2.72 -0.07 0.05", "Ir -1.30 2.39 0.05", "Ir 2.71 -0.07 0.05", "Ir -1.42 -2.32 0.05", "Ir 1.42 -2.32 0.05", "Ir 1.29 2.39 0.05"]}}, "as_the_other_functionals_relaxed_it": {"rev-vdW-DF2": {"lattice_longer_by_percent": 0.6, "distance_from_its_H_to_Ir_ang": 2.26}, "vdW-DF2": {"lattice_longer_by_percent": 4.0, "binding": "No atom of it is within bonding distance of the surface, and it has no ordinary hydrogen bond.", "distance_from_its_H_to_Ir_ang": 3.0}}, "orbital_levels_from_the_vacuum_eV": {"about": "An empty level within 1.2 eV of the vacuum is left out.", "r²SCAN+rVV10": {"free_adsorbate": {"highest_filled": -9.78}}}, "runs_below": "They are those on the slab with its adsorbate, and any that ran out of memory. The references' had like inputs, and are left out with their warnings. The first steps were stopped after six on purpose, which the DFT code can call a failure.", "run_times": ["relaxations with a learned potential, and not DFT (73 atoms): 12 s on one shared H100.", "search for poses with the learned potential PET-MAD-S 1.6.0 and D3 (73 atoms): 819 s on 16 vCPUs (AMD EPYC).", "r²SCAN+rVV10 first steps from several poses in the DFT code, 3 runs (73 atoms): 377 to 976 s each on 8 vCPUs (AMD EPYC).", "r²SCAN+rVV10 relaxation, 4 runs (73 atoms): 145 to 1,482 s each on 8 vCPUs (AMD EPYC, Intel Xeon).", "r²SCAN+rVV10 forces at displaced structures, for vibrations, in the DFT code (73 atoms): 1,694 s on 8 vCPUs (AMD EPYC).", "r²SCAN+rVV10 single point (73 atoms): 2,206 s on 8 vCPUs (Intel Xeon).", "rev-vdW-DF2 relaxation (73 atoms): 242 s on 8 vCPUs (AMD EPYC).", "rev-vdW-DF2 single point (73 atoms): 184 s on 8 vCPUs (Intel Xeon).", "vdW-DF2 relaxation (73 atoms): 542 s on 8 vCPUs (AMD EPYC).", "vdW-DF2 single point (73 atoms): 132 s on 8 vCPUs (AMD EPYC)."]}